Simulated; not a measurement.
{"step": "Co(acac)2* → Co(acac)* + acac*", "covered_by": "I*, 6 in the cell, or 3.8 a nm²", "abbreviations": {"acac": "acetylacetonate, C5H7O2"}, "face": "CoSi(100)", "about": "Part of a network of reactions for the thermal atomic layer deposition of CoSi on itself. The slab was cut from the crystal at rev-vdW-DF2's lattice (a = 4.419 Å), and is 7.5 Å thick, with its lowest 50% of atoms held and Co and Si outermost. In rev-vdW-DF2 it had the lowest surface energy, by only 1 to 3%, of 29 endings of 6 low-index faces that aren't polar, each in its smallest cell, at chemical potentials midway between those of the film's equilibria with its two neighbouring solids. In rev-vdW-DF2's tests of this slab with Cl, CO and an adatom, a finer k-mesh than the energies' moved an energy of adsorption by up to 0.008 eV (0.5%), a wider cell (where the site was the same) by 0.005 eV (0.3%), and more held layers by 0.01 eV (0.7%), where the percentages are of those energies' mean size. The clean slab has no moment in rev-vdW-DF2, but r²SCAN+rVV10 has a magnetic state that is 20 meV an atom lower, which isn't used.", "method": "Plane-wave PAW DFT in our DFT code. rev-vdW-DF2 made the structures and vibrations, from starts that learned potentials proposed, and r²SCAN+rVV10, optB88-vdW and RPBE are single points on those structures. optB88-vdW is close kin to rev-vdW-DF2, so their agreement shows little. RPBE has no dispersion, so it binds large fragments too weakly, to the slab and to each other. A star marks what is adsorbed. Energies are electronic, with no zero-point energy unless they say so. PET-MAD ran with D3 dispersion. The slab is Co64Si64, with its lowest 64 atoms held, in a cell of 1.56 nm² by 27.5 Å, with a dipole correction. Its k-mesh is 2×2 shifted for structures and 2×2 shifted for energies, which are extrapolated from a Gaussian smearing of 0.2 eV. Each energy had a search for lower electronic states. rev-vdW-DF2's also tested for a magnet, and the other methods have spin only where it found one. In a bond or a structure the slab's atoms are marked (s) and the layer's (l), and z is from the slab's highest atom under the layer alone. Atoms count as bonded within 1.22 times the sum of their covalent radii plus 0.1 Å, and hollows of different stacking aren't told apart. Wavenumbers are with the slab held still, so by the reduced mass the stretch of a bond to one of its atoms is too low, by up to about half where that atom is much the lighter. The layer is held still too, so the stretch of a heavy atom's bond to one of its light atoms can be several times too low. The layer's copies are spectators, and whatever the equation names is added to them. Every structure has that same count, which stay whole on the slab but are arranged anew, and its energy is taken against the layer alone, as its own search arranged it, which needn't be the lowest way. What is added can squeeze the spectators into the rest of a small cell, which can cost more than on a wide face at this coverage. Only a metal atom that is added, bare or in a complex, may bond to spectators, and not if one of its ligands is their like. Any other bond to one counts as another species, and so as another step. Whether such a layer would form, or last at a process's temperature, isn't tested here. Each reactant and product is at its lowest found, in a cell of its own with the whole layer. But Co(acac)2* was sought by landing the free molecule, so a lower form may lie behind a barrier. A path may pass through such a form, and the values still count from the given one.", "the_layer_alone_in_rev-vdW-DF2": {"copies_by_their_bonds": {"I to 1 Co and 1 Si": 6}}, "search": "The learned potential PET-MAD began 32 scans, tried tops in 80 further arrangements of the spectators, and refined the lowest. DFT tried 3 of its lowest paths, and a lower one may exist. Moves between sites, of the spectators too, are taken to be faster than the step.", "known_errors": ["Against 15 barriers of small molecules on Ru, Rh, Ir and NiAl, derived from measurements (three are those of functionals that match molecular beams, one of them RPBE), the mean absolute error was 0.41 eV (46% of the mean size) in rev-vdW-DF2, 0.50 (55%) in r²SCAN+rVV10, 0.35 (39%) in optB88-vdW and 0.16 (18%) in RPBE. On average rev-vdW-DF2 put the 7 from the gas 0.56 eV (77%) too low, the 5 splittings on the surface 0.29 eV (31%) too low and the 3 recombinations 0.28 eV (22%) too high. In rev-vdW-DF2, 29 differences between them of over 0.2 eV (0.87 on average) were 58% off, and 86% had the right sign. So rev-vdW-DF2 missed our pass mark (0.2 eV and 25%, with differences under 50% off and 85% right in sign). RPBE met it. Trends between faces are barely tested. No measured case had a halogen, a precursor or a large ligand, or was on Mo or a silicide.", "In all 26 whole reactions that were checked against tabulated enthalpies (of metal halides, carbonyls and RuO₄), all four methods put the way from the gaseous precursor to the film too far uphill, by a mean 1.6 to 1.9 eV a molecule (47% to 57% of the mean size). Their spread doesn't show this error, and how it's shared among the steps is unknown.", "That check is of clean faces. Among spectators only two values were checked, water's binding among O on Ru and CO's barrier to burning among O on Rh (with 0.44 of a layer, against the measured 0.5), and the mean absolute error was 0.18 eV (20% of the mean size) in rev-vdW-DF2, 0.33 (37%) in r²SCAN+rVV10, 0.18 (21%) in optB88-vdW and 0.27 (30%) in RPBE. These are too few for a pass.", "A lower arrangement may exist. A fragment that is no step's reactant has seldom had such a start.", "Of 161 random states and tops on covered faces, a search twice as long from another seed found one lower by over 0.1 eV for 29 (18%), by 1.12 eV at most, and only a higher one for 25. It found one for 1 of the 2 that had none.", "In 14 random cases with no spin in the narrower cells, VASP's r²SCAN+rVV10 gave the saddles' heights over their two ends within 0.008 eV of this program's on average (1.0% of their mean size), and 0.04 eV at worst."], "outcome": "On the lowest proposed path DFT couldn't converge this step's saddle, so the barrier is only an estimate, which may be too high or too low. The top is no stationary point: DFT relaxed it with its reacting coordinates held where PET-MAD's path was highest, and with springs on any other bond within the adsorbate that was about to part. ", "top_above_the_reactants_eV": {"clean": {"optB88-vdW": 0.79, "RPBE": 0.57}}, "top_above_the_free_molecule_eV": {"clean": {"rev-vdW-DF2": -2.13, "optB88-vdW": -2.23, "RPBE": 0.34}}, "entrance": "PET-MAD pressed the molecule through the layer onto the slab and lifted it off in several ways, and DFT relaxed only the highest point of the lowest one or two, with the height of its centre held and springs that keep its bonds from stretching far, which can raise it. A point whose layer then moved by over 0.8 Å is passed over, so the easiest way in may be lower. It lay 2.7 Å from the slab, and at -0.46 eV against the free molecule in rev-vdW-DF2. So no clear barrier over the gas was seen, but the potential may hide one further in. The layer moved by up to 0.3 Å in that relaxation, so a point further in may lie higher.", "in_rev-vdW-DF2": {"apart": {"Co(acac)2*": "Co to 1 Co and 1 Si; O to 1 Co (×2)"}, "at_the_top": {"bonds_to_the_slab_Å": {"Co1–Si(s)": [2.16, 2.36], "Co1–Co(s)": [2.63, 2.67, 2.79], "O7–Si(s)": [1.75], "O15–Co(s)": [1.95], "O21–Co(s)": [1.97]}, "own_bonds_Å": {"C2–C6": 1.5, "C6–O7": 1.32, "C6–C8": 1.37, "C8–C10": 1.43, "C10–C11": 1.51, "C10–O15": 1.26, "C16–C20": 1.49, "Co1–O21": 1.93, "C20–O21": 1.31, "C20–C22": 1.38, "C22–C24": 1.41, "C24–C25": 1.5, "Co1–O29": 1.93, "C24–O29": 1.28}, "bader_charge_e": -1.16, "bader_charges_e": {"Co1": 0.28, "C2": 0.02, "C6": 0.64, "O7": -1.35, "C8": -0.02, "C10": 0.85, "C11": 0.0, "O15": -1.15, "C16": 0.01, "C20": 0.65, "O21": -1.13, "C22": -0.03, "C24": 0.78, "C25": 0.01, "O29": -1.1}, "work_function_eV": {"the_layer_alone": 5.19, "with_it": 4.35}, "moment_of_the_cell_μB": 0.96, "wavenumbers_cm-1": "18 68 71 80 92 98 100 119 134 141 150 154 175 176 182 188 195 204 205 214 229 243 279 296 305 382 412 439 448 506 518 529 576 602 630 634 661 777 801 898 927 932 944 980 995 1004 1006 1007 1011 1012 1015 1173 1184 1200 1264 1331 1332 1336 1348 1353 1366 1393 1403 1408 1415 1419 1423 1426 1430 1488 1506 1547 1579 2929 2940 2942 2946 2983 2996 3006 3011 3040 3045 3046 3049 3082 3117", "to_the_nearest_spectators_Å": ["H27–I(l) 3.00", "O7–I(l) 3.24", "H12–I(l) 3.26"], "structure_Å": "Co1 0.00 0.00 1.21; C2 -0.29 2.69 4.65; H3 0.17 2.48 5.61; H4 -1.18 2.06 4.51; H5 -0.64 3.74 4.65; C6 0.66 2.47 3.51; O7 0.06 2.32 2.34; C8 2.01 2.38 3.75; H9 2.30 2.62 4.78; C10 3.07 1.86 2.95; C11 4.38 1.63 3.67; H12 5.22 1.64 2.96; H13 4.36 0.62 4.11; H14 4.55 2.36 4.47; O15 3.02 1.46 1.76; C16 -2.38 -2.95 3.15; H17 -2.46 -3.34 4.18; H18 -2.21 -3.80 2.47; H19 -3.34 -2.49 2.87; C20 -1.28 -1.96 3.01; O21 -1.19 -1.37 1.84; C22 -0.40 -1.68 4.03; H23 -0.55 -2.17 4.99; C24 0.79 -0.94 3.84; C25 1.81 -0.92 4.94; H26 2.15 0.11 5.12; H27 2.68 -1.51 4.62; H28 1.42 -1.34 5.87; O29 1.10 -0.32 2.77; Co(s) -1.72 0.45 -0.94; Si(s) 0.46 -0.43 -0.85; Si(s) 0.17 2.27 0.59; Co(s) 2.15 1.06 0.05; Co(s) -1.13 -2.03 -0.01; I(l) 4.64 -1.89 2.38; I(l) -2.11 4.72 2.29; I(l) 8.38 0.98 2.51"}}, "notes": ["Each method takes the free molecule at its own lowest spin, with 1 unpaired electron in rev-vdW-DF2, but 3 in r²SCAN+rVV10. On the surface they all began from rev-vdW-DF2's spin, so one that favours another may bind it too weakly, by up to several tenths of an eV.", "On the clean face, the reactants are still whole on both sides of the saddle, so it only changes how they're bound.", "In RPBE the reactant lies above the free molecule at this structure, so barriers and rates from that state mean little there."], "doubts": ["Some of these results are doubtful; see the notes after them."], "notes_on_the_results": {"doubts": ["Co(acac)2* has a moment, but r²SCAN+rVV10 would make the whole slab a magnet. So that method ran without spin, and its energy includes rev-vdW-DF2's change with spin, of -0.05 eV.", "Co(acac)2* has a pose 0.77 eV lower in rev-vdW-DF2 that counts as broken, though its Co–O distance is only 2.42 Å, so its energy depends on where a bond is taken to end.", "In rev-vdW-DF2 1 of 6 starts of Co(acac)2* didn't stay as they were. The lowest of those became Co(acac)* + acac*, 0.77 eV below the given state, which may be short-lived.", "The top, with the layer, moves an atom of the slab by about 0.82 Å, so it doesn't simply lie on the face as that was cut.", "The top has a moment, but r²SCAN+rVV10 would make the whole slab a magnet. So that method ran without spin, and its energy includes rev-vdW-DF2's change with spin, of -0.03 eV.", "The clean face's top has a force of 0.52 eV/Å in the run that gave its energy.", "The clean face's top has a moment, but r²SCAN+rVV10 would make the whole slab a magnet. So that method ran without spin, and its energy includes rev-vdW-DF2's change with spin, of -0.28 eV."]}, "run_times": ["a search for a fragment's layers with the learned potential PET-MAD (144 atoms): 2,284 s on 16 vCPUs (AMD EPYC).", "anneals by molecular dynamics, and relaxations with a learned potential, and not DFT (134 atoms): 41 s on one shared H100.", "relaxations with a learned potential, and not DFT (134 atoms): 2 s on one shared H100.", "rev-vdW-DF2 relaxation of a slab in our DFT code, 5 runs (134 atoms): 81 to 232 s each on 16 vCPUs (AMD EPYC, Intel Xeon).", "rev-vdW-DF2 single point on a slab in our DFT code, with a search for lower electronic states, 5 runs (134 to 163 atoms): 124 to 4,796 s each on 16 vCPUs (Intel Xeon).", "a search for a fragment's poses with the learned potential PET-MAD (157 atoms): 4,146 s on 16 vCPUs (AMD EPYC).", "a search for a step's saddles with the learned potential PET-MAD, 2 runs (157 to 163 atoms): 4,240 to 4,409 s each on 16 vCPUs (AMD EPYC).", "a search for a fragment's poses among spectators with the learned potential PET-MAD (163 atoms): 2,196 s on 16 vCPUs (AMD EPYC).", "rev-vdW-DF2 search for a saddle and its ends in our DFT code, with the learned potential PET-MAD choosing the steps (163 atoms): 30,378 s on 16 vCPUs (AMD EPYC).", "r²SCAN+rVV10 single point on a slab in our DFT code, with a search for lower electronic states, 2 runs (134 to 163 atoms): 298 to 1,031 s each on 16 vCPUs (Intel Xeon).", "optB88-vdW single point on a slab in our DFT code, with a search for lower electronic states, 2 runs (134 to 163 atoms): 77 to 1,228 s each on 16 vCPUs (AMD EPYC, Intel Xeon).", "RPBE single point on a slab in our DFT code, with a search for lower electronic states, 2 runs (134 to 163 atoms): 64 to 1,218 s each on 16 vCPUs (AMD EPYC, Intel Xeon).", "rev-vdW-DF2 force constants of an adsorbate by finite differences in our DFT code, 5 runs (163 atoms): 3,471 to 4,541 s each on 16 vCPUs (Intel Xeon)."]}